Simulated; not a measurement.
{"formula": "BaClF", "space_group": "P4/nmm", "property": "relaxed structure and ground state", "method": {"name": "revPBE+D3", "program": "dft", "in_general": "The crystal is relaxed with density functional theory in a plane-wave PAW code, using revPBE+D3, with spin. That is revPBE, a GGA functional, with the D3(BJ) correction for dispersion forces. DFT starts from a learned potential's guess (PET-MAD or PET-OMat) where that lies near the starting structure, and from the starting structure too where the guess goes far. A few collinear magnetic orders are tried wherever a moment survives, and the relaxation keeps the starting symmetry unless such an order lowers it. All this is at 0 K, for perfectly ordered crystals, without zero-point energy, spin–orbit coupling or a Hubbard U."}, "structure": {"origin_choice": 2, "cell": {"a": 4.407, "c": 7.303}, "sites": [["Ba", "2c", 0.25, 0.25, 0.2064], ["Cl", "2c", 0.25, 0.25, 0.6442], ["F", "2a", 0.75, 0.25, 0]], "relaxed_in": "revPBE+D3", "starting_structure": "a measured one from the Crystallography Open Database", "before_relaxation": {"space_group": "P4/nmm", "origin_choice": 2, "cell": {"a": 4.394, "c": 7.225}, "sites": [["Ba", "2c", 0.25, 0.25, 0.2049], ["Cl", "2c", 0.25, 0.25, 0.6472], ["F", "2a", 0.75, 0.25, 0]]}}, "values": {"volume_Å3_per_atom": 23.64, "density_g_per_cm3": 4.49, "formation_energy_eV_per_atom": -3.401, "band_gap_eV": 5.57, "least_direct_gap_eV": 5.57, "magnetic_order": "none"}, "measured": ["Measured at an unlisted temperature: a = 4.394 Å and c = 7.225 Å (Sauvage, Acta Crystallographica B, 1974; COD 9013891). The relaxed volume is 1.7% larger. In the measured cell, the relaxed fractional coordinates put every atom within 0.03 Å of its measured place."], "notes_on_the_results": {"notes": ["Relaxed BaClF: space group P4/nmm, 6 atoms in the primitive cell, 23.64 Å³ per atom, 4.49 g/cm³", "Neighbours: Ba has 4 F at 2.67 Å and 5 Cl (1 at 3.20 and 4 at 3.30 Å). Cl has 5 Ba (1 at 3.20 and 4 at 3.30 Å). F has 4 Ba at 2.67 Å.", "Formation energy: −3.401 eV per atom, from bcc Ba (space group Im-3m), Cl₂ molecules and F₂ molecules.", "Magnetism: no moments survive from a start with parallel spins.", "Band gap (revPBE+D3): 5.57 eV, direct, at Γ."]}, "run_times": {"this_calculation": ["revPBE+D3 single point, 2 runs (6 atoms): 2 s (294 k-points) and 3 s (64 k-points, spin-polarised) on 4 vCPUs (AMD EPYC).", "revPBE+D3 relaxation (6 atoms, 64 k-points, 5 steps): 5 s on 4 vCPUs (Intel Xeon).", "revPBE+D3 single point with band energies, 2 runs (6 atoms, 64 k-points): 2 s (bands at 3 k-points) and 3 s (bands at 63 k-points) on 4 vCPUs (AMD EPYC).", "s-dftd3, D3 dispersion energies at several volumes (6 atoms): 1 s on 4 vCPUs (AMD EPYC).", "Together these used 64 vCPU-seconds."]}}